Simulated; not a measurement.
{"formula": "Ca3Si8P14", "space_group": "P2_1/c", "property": "point defect", "of": {"defect": "Si vacancy", "site": ["Si", "4e", 0.0834, 0.1872, 0.4632]}, "method": {"name": "HSE06 supercell at one k-point, with the atoms held where r²SCAN left them after a search in PBEsol, and corrected for its size", "program": "VASP 6.6.1, with our DFT code for the band gap and the permittivities, and pydefect 0.10.1 for the correction", "known_error": "This sort of defect wasn't checked systematically, but donors' levels deeper than 0.1 eV were 0.3 eV from measured ones on average, and anion vacancies' 0.5 eV."}, "notes": ["The remaining notes are on the crystal's structure and ground state.", "The gap in r²SCAN is typically 20 to 30% too narrow, by our tests."], "caution": "Some of these results are doubtful; see the notes after them.", "structure": {"cell": {"a": 12.176, "b": 13.566, "c": 6.248, "beta": 90.85}, "sites": [["Ca", "2a", 0, 0, 0], ["Ca", "4e", 0.3322, 0.1542, 0.8254], ["Si", "4e", 0.0834, 0.1872, 0.4632], ["Si", "4e", 0.111, 0.6859, 0.0417], ["Si", "4e", 0.3476, 0.5467, 0.8833], ["Si", "4e", 0.3499, 0.6879, 0.3829], ["P", "4e", 0.141, 0.0537, 0.6422], ["P", "4e", 0.1458, 0.1786, 0.129], ["P", "4e", 0.1628, 0.5471, 0.8732], ["P", "4e", 0.167, 0.6736, 0.3871], ["P", "4e", 0.4088, 0.1031, 0.2876], ["P", "4e", 0.4174, 0.5535, 0.2241], ["P", "4e", 0.4244, 0.6795, 0.7165]], "relaxed_in": "r²SCAN", "starting_structure": "a calculated one from the Materials Project"}, "values": {"host_band_gap_eV": 1.53, "stable_charges": [1, 0], "further_charges_may_be_stable": true, "transition_levels": [{"charges": "+1/0", "above_valence_band_eV": 0.05, "below_conduction_band_eV": 1.47}]}, "ground_state": {"method": "r²SCAN", "program": "our DFT code", "energy_above_hull_meV_per_atom": 0, "magnetic_order": "none"}, "notes_on_the_results": {"notes": ["Charges from +2 to −2 were calculated, in a supercell of 100 atoms whose images lie 12.5 Å apart. There, at one mean-value k-point, away from Γ, VASP relaxed 18 defect structures with PBEsol, and then, with r²SCAN, the best at each charge that the defect held. A relaxation stops, often at its first step in the second functional, once it is predicted to gain under 4 meV more in the first or 8 meV in the second, and that gain is counted. One that runs out of steps may have up to 50 meV left. The size correction (after Kumagai and Oba) uses a static permittivity of 13.0 to 14.6 by axis. Of three sites it is on the one that is lowest at a charge of 0, by 1.16 and 1.63 eV in PBEsol. Its other charges were started only there, and on another site its levels may differ. Of the four sites that Si has, only three were calculated.", "VASP then ran HSE06 on three of the defect's structures and on the perfect cell, with the atoms held. Those are the states that were stable in r²SCAN or might become so, and the hybrid hasn't tested any other charge. The valence-band top is the perfect cell's highest level, moved by r²SCAN's step from its k-point to the true top, and the gap of 1.5 eV is HSE06's by our DFT code.", "As the Fermi level rises through the gap, the defect's charge seems to go from +1 to 0. (+1/0) lies 0.05 eV above the valence-band top and 1.47 eV below the conduction-band bottom. No negative state was found to be stable in the gap.", "Counting from the valence-band top, the study from r²SCAN's energies, in the same gap, has (+1/0) at 0.15 eV.", "At a charge of 0, one P atom nearby moves 2.2 Å, into the empty site, and then has 2 P at 2.20 Å and 1 Si at 2.30 Å. At a charge of +1, with one unpaired electron and 71% of the atoms' spin on three P, one P atom nearby moves 2.2 Å, into the empty site, and then has 2 P at 2.16 Å and 1 Si at 2.31 Å.", "At a charge of 0 and +1 it has in effect become P on Si's site beside a vacancy of P. No barrier to that change was calculated, so a plain vacancy may persist, with other levels. Only the nearest neighbours are listed, so longer bonds may be left out.", "The study in r²SCAN has these doubts, which the hybrid hasn't tested. Two or more of the vacancy's holes can bond the anions around it in many ways, and the search began from few of those. In our tests on cations' vacancies a wider one lowered some states by over 1 eV, and changed the stable charges of 25 of 38, mostly by adding a positive one low in the gap. So at the charges that hold that many holes the energy may be too high, and a stable charge or a level may be missing or wrong. A separate search, for the crystal's doping limits, found this defect lower, with a formation energy at the valence-band top of 5.28 eV at a charge of −3 and 6.69 eV at −4, though perhaps on another site. So a stable charge or a level may be missing or wrong here.", "The level (+1/0) lies so near the valence-band top that the charge +1 may not be stable."]}, "run_times": {"this_property": ["Our DFT code, r²SCAN single point (50 atoms, 12 k-points): 9 s on 16 vCPUs (AMD EPYC).", "Our DFT code, HSE06 single point with band energies (50 atoms, 6 k-points, bands at 4 k-points): 3.7 min on 32 vCPUs (AMD EPYC).", "Our DFT code, r²SCAN single point with band energies (50 atoms, 45 k-points, bands at 4 k-points): 20 s on 16 vCPUs (AMD EPYC).", "Our DFT code, r²SCAN DFPT Γ-point phonons, permittivity and Born charges with their ground state (50 atoms, 20 k-points, further k-points of its own for the field's response): 7.1 min on 16 vCPUs (AMD EPYC).", "pydefect, finite-size charge corrections, 18 runs: 2 to 4 s each on 4 vCPUs (AMD EPYC), summing to 40 s.", "Its runs, timed or not, include those on the perfect crystal, and the semilocal search for the defect's structures."]}}